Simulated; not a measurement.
{"formula": "MoCr4Pt", "space_group": "F-43m", "property": "a calculation that gave no result", "of": {"calculation": "magnetocrystalline anisotropy", "settings": {"functional": "r2SCAN", "self-consistent": false}}, "method": {"name": "magnetocrystalline anisotropy, for the crystal as relaxed in r²SCAN", "program": "dft"}, "caution": "The crystal's structure or ground state is in some doubt; see the notes after the results.", "structure": {"cell": {"a": 6.737}, "sites": [["Mo", "4a", 0, 0, 0], ["Cr", "16e", 0.6265, 0.6265, 0.6265], ["Pt", "4c", 0.25, 0.25, 0.25]], "relaxed_in": "r²SCAN", "starting_structure": "a calculated one from the Alexandria database"}, "ground_state": {"method": "r²SCAN", "program": "dft", "energy_above_hull_meV_per_atom": 313, "magnetic_order": "antiferromagnetic"}, "notes_on_the_results": {"notes": ["The anisotropy is not settled, since the spins' response to spin–orbit coupling comes out unstable. An unstable response may be the method's fault, or the calculated collinear order may be no minimum.", "The remaining notes are on the crystal's structure and ground state.", "DFT often gives a metal weak moments that the real one lacks, so this one's may not be real.", "In its magnetic order, a distortion strains the crystal by up to 0.8%, which is averaged out in the structure that is given."]}, "run_times": {"this_calculation": ["r²SCAN single point with force-theorem magnetic anisotropy, stopped by an error, 3 runs (6 atoms, 8×8×8 k-mesh, spin-polarised): 70 s to 2.4 min each on 16 vCPUs (Intel Xeon), summing to 4.8 min."]}}